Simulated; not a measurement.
{"formula": "InF3", "space_group": "R-3c", "property": "point defect", "of": {"defect": "interstitial Li"}, "method": {"name": "DD-RSH-CAM supercell at one k-point, with the atoms held where r²SCAN left them after a search in PBEsol, and corrected for its size", "program": "VASP 6.6.1, with our DFT code for the band gap and the permittivities, and pydefect 0.10.1 for the correction"}, "notes": ["Charges from +1 to −1 were calculated, in a supercell of 64 atoms whose images lie 10.6 Å apart. There, at one mean-value k-point, away from Γ, VASP relaxed six defect structures with PBEsol, and then, with r²SCAN, the best at each charge that the defect held. A relaxation stops, often at its first step in the second functional, once it is predicted to gain under 4 meV more in the first or 8 meV in the second, and that gain is counted. One that runs out of steps may have up to 50 meV left. The size correction (after Kumagai and Oba) uses a static permittivity of 5.8 to 6.5 by axis.", "Only the nearest neighbours are listed, so longer bonds may be left out.", "In our tests on seven alkali halides, DD-RSH-CAM's gap was within 0.45 eV of the measured one in five, and 0.8 and 1.3 eV too wide in the two fluorides. So this gap may be too wide, and levels may lie nearer one edge or both than is given.", "The remaining notes are on the crystal's structure and ground state.", "The gap of a halide in r²SCAN is typically 25 to 35% too narrow, by our tests."], "values": {"host_band_gap_eV": 10.41, "stable_charges": [1, 0], "further_charges_may_be_stable": true, "transition_levels": [{"charges": "+1/0", "above_valence_band_eV": 10.09, "below_conduction_band_eV": 0.31}]}, "structure": {"cell": {"a": 5.294, "c": 14.604}, "sites": [["In", "6b", 0, 0, 0], ["F", "18e", 0.3667, 0, 0.25]], "relaxed_in": "r²SCAN", "starting_structure": "a measured one from the Crystallography Open Database"}, "ground_state": {"method": "r²SCAN", "program": "our DFT code", "energy_above_hull_meV_per_atom": 0, "magnetic_order": "none"}, "notes_on_the_results": {"notes": ["VASP then ran DD-RSH-CAM on two of the defect's structures and on the perfect cell, with the atoms held. Those are the states that were stable in r²SCAN or might become so, and the hybrid hasn't tested any other charge. The valence-band top is the perfect cell's highest level, moved by r²SCAN's step from its k-point to the true top, and the gap of 10.4 eV is DD-RSH-CAM's by our DFT code. DD-RSH-CAM's share of exact exchange falls from 100% at short range to 45% at long range, which is the inverse of the crystal's electronic permittivity, and is half way between at 0.3 Å.", "As the Fermi level rises through the gap, the defect's charge goes from +1 to 0. (+1/0) lies 10.09 eV above the valence-band top and 0.31 eV below the conduction-band bottom. No negative state was found to be stable in the gap (but no starting structure put a second electron into the first one's distortion).", "Counting from the valence-band top, the study from r²SCAN's energies, in HSE06's gap of 6.5 eV, has (+1/0) at 5.86 eV. That puts (+1/0) 0.59 eV below HSE06's conduction-band bottom. That study's energy at a charge of 0 isn't plain r²SCAN's, whose self-interaction tends to spread a carrier. The trapped electron's energy is taken from its orbital, as calculated in the same structure without that carrier. Not all of that study's levels are settled.", "At a charge of +1, it has 6 F at 1.99 to 2.17 Å. At a charge of 0, with one unpaired electron and 61% of the atoms' spin on one In, it has 6 F at 2.01 to 2.07 Å.", "With self-interaction taken out, the study in r²SCAN traps an electron 0.59 eV from the conduction-band bottom, at a charge of 0. Methods can differ by half an eV or more on such a carrier, even on one structure."], "on_the_method": {"known_error": "This sort of defect wasn't checked systematically, but donors' levels deeper than 0.1 eV were 0.4 eV from measured ones on average, and anion vacancies' 0.2 eV."}}, "run_times": {"this_property": ["Our DFT code, r²SCAN DFPT permittivity and Born charges with their ground state (8 atoms, 108 k-points, further k-points of its own for the field's response): 12 s on 4 vCPUs (AMD EPYC).", "Our DFT code, RPA@r²SCAN dielectric matrix at one q-point with its ground state (8 atoms, 4 k-points, 1,061 empty bands, 150 eV screening cutoff): 10 s on 16 vCPUs (AMD EPYC).", "Our DFT code, DD-RSH-CAM single point (8 atoms, 50 k-points): 16 s on 16 vCPUs (AMD EPYC).", "Our DFT code, DD-RSH-CAM's screened stand-in single point with band energies (8 atoms, 50 k-points, bands at 2 k-points): 17 s on 16 vCPUs (AMD EPYC).", "Our DFT code, r²SCAN single point (8 atoms, 108 k-points): 9 s on 4 vCPUs (Intel Xeon Platinum 8375C).", "Our DFT code, HSE06 single point with band energies (8 atoms, 50 k-points, bands at 2 k-points): 12 s on 16 vCPUs (AMD EPYC).", "Our DFT code, r²SCAN single point with band energies (8 atoms, 196 k-points, bands at 4 k-points): 7 s on 4 vCPUs (AMD EPYC).", "Our DFT code, r²SCAN DFPT Γ-point phonons, permittivity and Born charges with their ground state (8 atoms, 108 k-points, further k-points of its own for the field's response): 16 s on 16 vCPUs (AMD EPYC).", "pydefect, finite-size charge corrections, 14 runs: 2 to 3 s each on 4 vCPUs, summing to 41 s.", "Its runs, timed or not, include those on the perfect crystal, and the semilocal search for the defect's structures."]}}